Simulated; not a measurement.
{"formula": "Gd3Ru2Ge3", "space_group": "Cmcm", "property": "relaxed structure and formation energy", "method": {"name": "r²SCAN", "program": "dft", "known_error": "On alloys and other crystals with few anions or none in our tests, it missed measured formation enthalpies by 0.05 eV per atom and volumes by 1.5% on average. Its competing phases and elements may have used any of our builds. Put on one zero, their energies agreed within 0.13 meV per atom in nine of ten, but about one magnetic run in fifty ended in another state."}, "notes": ["A learned potential took the relaxation's first steps, and DFT finished it. No distortion of lower symmetry was looked for, except any that an order of spins or orbitals brings, so the crystal may be unstable against one.", "The hull is built from a list of measured and predicted phases of these elements, in the same method. Most of those were relaxed by a learned potential and then loosely by DFT, which in a few left the potential's cell as it was.", "In our tests the cohesive energies of 22 transition metals missed by 0.4 eV per atom on average, and a compound carries its elements' errors in proportion.", "The states at the Fermi level are averaged over about 0.1 eV.", "A label such as Gd1 counts that element's sites, in the structure's order.", "The formation energy is relative to ferromagnetic hcp Gd, hcp Ru and diamond Ge.", "Our list of phases has no other structure of this formula, so none was compared.", "r²SCAN can choose the wrong magnetic order in a metal."], "caution": "Some of these results are doubtful; see the notes after them.", "values": {"formation_energy_eV_per_atom": -0.776, "energy_above_hull_meV_per_atom": 14, "cohesive_energy_eV_per_atom": 5.31, "band_gap_eV": 0.0, "states_at_fermi_level_per_eV_per_atom": 0.44, "unenhanced_sommerfeld_coefficient_mJ_per_K2_per_mol_of_atoms": 1.03, "density_g_per_cm3": 9.02, "volume_Å3_per_atom": 20.52, "magnetic_order": "antiferromagnetic", "kind_of_order_is_decided_in_this_method": false, "net_moment_μB_per_formula_unit": 0.0, "dimensions_of_bonding": 3, "is_polar": false, "nearest_neighbours_Å": {"Ru–Ge": 2.44, "Gd–Ge": 2.96}, "neighbours": {"Gd1": "5 Ge (4 at 2.96 and 1 at 3.42 Å), 4 Ru at 3.29 Å and 6 Gd (2 at 3.61 and 4 at 3.75 Å)", "Gd2": "7 Ge at 3.03 to 3.46 Å, 4 Ru (1 at 3.12, 2 at 3.13 and 1 at 3.27 Å) and 5 Gd at 3.61 to 3.83 Å", "Ru": "4 Ge (2 at 2.44, 1 at 2.49 and 1 at 2.68 Å), 6 Gd at 3.12 to 3.29 Å and 2 Ru at 3.21 Å", "Ge1": "2 Ru at 2.68 Å (124° apart) and 7 Gd (2 at 2.96, 4 at 3.03 and 1 at 3.42 Å)", "Ge2": "3 Ru (2 at 2.44 and 1 at 2.49 Å), 1 Ge at 2.85 Å and 5 Gd (1 at 2.96, 2 at 3.07 and 2 at 3.22 Å) [1 more Gd at 3.46 Å]"}, "lowest_mixture_of_other_formulas": [{"formula": "Gd2RuGe2", "space_group": "C2/m", "share_of_atoms": 0.625, "formation_energy_eV_per_atom": -0.826, "structure_is_by_analogy": true}, {"formula": "GdRuGe", "space_group": "P4/nmm", "share_of_atoms": 0.375, "formation_energy_eV_per_atom": -0.729, "structure_is_by_analogy": true}], "energy_above_that_mixture_meV_per_atom": 14}, "structure": {"cell": {"a": 4.257, "b": 10.973, "c": 14.056}, "sites": [["Gd", "4c", 0, 0.1414, 0.25], ["Gd", "8f", 0, 0.4205, 0.1136], ["Ru", "8f", 0, 0.2848, 0.5811], ["Ge", "4c", 0, 0.8294, 0.25], ["Ge", "8f", 0, 0.1193, 0.0404]], "relaxed_in": "r²SCAN", "before_relaxation": {"source": "a calculated one from the Open Quantum Materials Database", "space_group": "Cmcm", "cell": {"a": 4.28, "b": 10.964, "c": 14.066}, "sites": [["Gd", "4c", 0, 0.1445, 0.25], ["Gd", "8f", 0, 0.4214, 0.1134], ["Ru", "8f", 0, 0.2859, 0.5818], ["Ge", "4c", 0, 0.8322, 0.25], ["Ge", "8f", 0, 0.1174, 0.0404]]}}, "notes_on_the_results": {"notes": ["The relaxed crystal is itself among the listed phases, one built by analogy with a form of Tb₃Ru₂Ge₃.", "The magnetic order is undecided, since the lowest states are too close to rank with confidence."]}, "run_times": {"relaxation_and_ground_state": ["r²SCAN single point, 23 runs (spin-polarised): from 49 s (16 atoms, 40 k-points) to 9.5 min (16 atoms, 288 k-points) on 4 vCPUs, summing to 47 min.", "r²SCAN single point (32 atoms, 144 k-points, spin-polarised): 1.8 min on 16 vCPUs (AMD EPYC).", "r²SCAN single point (16 atoms, 288 k-points, spin-polarised): 6 s on one H100 GPU.", "r²SCAN relaxation (16 atoms, 180 k-points, spin-polarised, 6 steps): 34 s on 16 vCPUs (AMD EPYC).", "r²SCAN relaxation, 2 runs (spin-polarised, 5 steps): 5 s (16 atoms, 180 k-points) and 5 s (32 atoms, 72 k-points) on one H100 GPU.", "r²SCAN single point with band energies (32 atoms, 144 k-points, bands at 85 k-points, spin-polarised): 2.4 min on 16 vCPUs (Intel Xeon).", "Together these used 4.4 vCPU-hours and 16 s of an H100."]}}